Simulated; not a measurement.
{"formula": "Ba3LuRu2O9", "space_group": "P6_3/mmc", "property": "electronic permittivity and Born charges", "method": {"name": "HSE06 perturbation theory, with the ions held, on the structure from r²SCAN, in its magnetic order", "program": "dft", "known_error": "In our tests of HSE06 on 15 magnetic insulators, beside four in which it gave no value or didn't finish, the electronic permittivity was typically 6% from the measured one, and no crystal's mean error was much over 10%, except in two compounds of Eu, whose values were 20 and 51% too high, but no tested crystal had a moment on a 4d or 5d metal."}, "notes": ["The indices and the reflectance, at normal incidence, hold well below the gap and above the vibrations, and the polarisability is by Clausius and Mossotti's relation. A single permittivity is a mean over directions, and the single index and the reflectance follow from the mean electronic permittivity. The principal indices are listed lowest first, and the birefringence is their spread.", "Tensors have x along a and y in the plane of a and b, and a Born tensor is that of the atom at its site's listed position, with a row for each direction of the field. An element's sites are numbered in the structure's order.", "The structure's stability wasn't tested in HSE06.", "The remaining notes are on the crystal's structure and ground state.", "r²SCAN can choose the wrong magnetic order, or give one to a crystal that really has none."], "caution": "Some of these results are doubtful; see the notes after them.", "structure": {"cell": {"a": 5.881, "c": 14.334}, "sites": [["Ba", "2b", 0, 0, 0.25], ["Ba", "4f", "1/3", "2/3", 0.0959], ["Lu", "2a", 0, 0, 0], ["Ru", "4f", "1/3", "2/3", 0.6608], ["O", "6h", 0.5111, 0.0222, 0.25], ["O", "12k", 0.1742, 0.3484, 0.587]], "relaxed_in": "r²SCAN", "starting_structure": "a calculated one from the Materials Project"}, "values": {"electronic_permittivity": 5.74, "refractive_index": 2.4, "principal_refractive_indices": [2.199, 2.199, 2.749], "birefringence": 0.551, "reflectance_below_the_gap": 0.169, "electronic_polarisability_Å3_per_formula_unit": 31.4, "electronic_permittivity_tensor": [[4.83, 0, 0], [0, 4.83, 0], [0, 0, 7.56]], "born_charges_e": [{"site": "Ba1", "mean": 2.4, "tensor": [[3.01, 0, 0], [0, 3.01, 0], [0, 0, 1.19]]}, {"site": "Ba2", "mean": 3.03, "tensor": [[2.89, 0, 0], [0, 2.89, 0], [0, 0, 3.32]]}, {"site": "Lu", "mean": 6.18, "tensor": [[5.34, 0, 0], [0, 5.34, 0], [0, 0, 7.85]]}, {"site": "Ru", "mean": 4.46, "tensor": [[4.24, 0, 0], [0, 4.24, 0], [0, 0, 4.91]]}, {"site": "O1", "mean": -1.85, "tensor": [[-1.56, 0, 0], [0, -2.73, 0], [0, 0, -1.25]]}, {"site": "O2", "mean": -3.01, "tensor": [[-1.73, 0, 0], [0, -3.66, -1.43], [0, -2.66, -3.62]]}]}, "ground_state": {"method": "r²SCAN", "program": "dft", "energy_above_hull_meV_per_atom": 0, "magnetic_order": "antiferromagnetic"}, "notes_on_the_results": {"notes": ["Where the gap without exact exchange is narrow or closed, as it is here, HSE06's electronic permittivity can be far off.", "The remaining notes are on the crystal's structure and ground state.", "Without a U, the gap in r²SCAN of a compound with moments on an open d shell can be several times too narrow.", "The ground state leaves out spin–orbit coupling, which is strong on Ru, and can change or remove the moments, and with them the order and any gap."]}, "run_times": {"this_property": ["HSE06 single point (30 atoms, 32 k-points, spin-polarised): 1.9 min on 16 vCPUs (AMD EPYC).", "HSE06 DFPT permittivity and Born charges with their ground state (30 atoms, 32 k-points, further k-points of its own for the field's response, spin-polarised): 13 min on 32 vCPUs (AMD EPYC).", "Together these used 7.5 vCPU-hours."]}}